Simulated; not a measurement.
{"formula": "Ba2ZnS3", "space_group": "Pnma", "property": "phonon spectrum", "method": {"name": "harmonic phonons by finite displacements in r²SCAN+rVV10", "program": "The DFT code for the forces and phonopy 4.13 for the interpolation, with our own scripts for the force constants and sums", "known_error": "In our tests of r²SCAN on insulators without moments, the highest optical frequency at Γ, without any longitudinal shift, was typically 1.3% from the measured one (91 crystals) and the entropy at 298 K 1.2% (62), with nine in ten within about 6 and 4%, but one soft polar mode was 30% too low."}, "notes": ["The force constants are from frozen waves at 9 distinct wavevectors, on a superlattice that is at least 16 Å across.", "The LO–TO splitting is from Born charges and ε∞ found by perturbation theory with r²SCAN.", "The optical frequencies at Γ are without the shift of the longitudinal modes.", "The sums over the modes are given whether or not the crystal survives to each temperature, and leave out anharmonicity and thermal expansion.", "An instability between the calculated wavevectors could be missed, as could a weak one to a uniform strain.", "The Debye temperature is that of a Debye spectrum with the same mean frequency, and can lie far from the usual one, which rests on the sound waves.", "The dispersion's lines are in the reciprocal axes of the conventional cell, and run from Γ up to the wave that doubles the primitive cell. A point with * is interpolated, which is least sure for the lowest branches, and can make a real mode imaginary. At ζ = 0 the longitudinal modes have their shift for that direction.", "Wavevectors q are in the reciprocal axes of the conventional cell.", "The remaining notes are on the crystal's structure and ground state.", "The gap in r²SCAN+rVV10 is typically 20 to 30% too narrow, by our tests."], "values": {"has_imaginary_modes": false, "highest_frequency_cm-1": 328, "optical_frequencies_at_gamma_cm-1": [46, 55, 59, 59, 62, 64, 64, 64, 66, 71, 73, 76, 77, 87, 89, 89, 89, 91, 92, 97, 98, 105, 106, 109, 110, 111, 111, 116, 122, 126, 127, 127, 129, 163, 166, 166, 166, 169, 170, 170, 171, 173, 176, 177, 190, 201, 203, 204, 207, 214, 214, 214, 215, 215, 228, 233, 236, 239, 242, 244, 266, 291, 293, 295, 304, 312, 313, 317, 321], "highest_longitudinal_frequency_at_gamma_cm-1": 328, "frequencies_at_zone_boundary_cm-1": {"q = (0, 0, 1/2)": [30, 30, 34, 34, 56, 56, 58, 58, 64, 64, 64, 64, 69, 69, 77, 77, 81, 81, 92, 92, 93, 93, 95, 95, 102, 102, 111, 111, 114, 114, 123, 123, 126, 126, 138, 138, 164, 164, 166, 166, 170, 170, 172, 172, 172, 172, 183, 183, 202, 202, 210, 210, 214, 214, 215, 215, 230, 230, 237, 237, 244, 244, 265, 265, 294, 294, 300, 300, 315, 315, 322, 322], "q = (1/2, 0, 0)": [32, 32, 35, 35, 52, 52, 58, 58, 64, 64, 72, 72, 72, 72, 75, 75, 78, 78, 89, 89, 95, 95, 97, 97, 99, 99, 108, 108, 115, 115, 122, 122, 126, 126, 132, 132, 164, 164, 166, 166, 169, 169, 172, 172, 174, 174, 184, 184, 206, 206, 209, 209, 214, 214, 215, 215, 229, 229, 234, 234, 242, 242, 260, 260, 295, 295, 305, 305, 315, 315, 325, 325], "q = (1/2, 0, 1/2)": [41, 41, 43, 43, 45, 45, 47, 47, 71, 71, 73, 73, 74, 74, 77, 77, 82, 82, 85, 85, 93, 93, 94, 94, 96, 96, 101, 101, 119, 119, 123, 123, 131, 131, 134, 134, 165, 165, 165, 165, 171, 171, 171, 171, 174, 174, 182, 182, 205, 205, 207, 207, 214, 214, 215, 215, 229, 229, 235, 235, 246, 246, 259, 259, 295, 295, 305, 305, 316, 316, 321, 321], "q = (0, 1/2, 0)": [64, 64, 67, 67, 73, 73, 75, 75, 76, 76, 78, 78, 80, 80, 87, 87, 92, 92, 92, 92, 102, 102, 112, 112, 120, 120, 127, 127, 129, 129, 131, 131, 138, 138, 146, 146, 176, 176, 177, 177, 180, 180, 185, 185, 188, 188, 190, 190, 201, 201, 205, 205, 212, 212, 223, 223, 235, 235, 235, 235, 239, 239, 254, 254, 285, 285, 289, 289, 304, 304, 306, 306], "q = (1/2, 1/2, 0)": [65, 65, 65, 65, 73, 73, 73, 73, 76, 76, 76, 76, 85, 85, 85, 85, 91, 91, 91, 91, 106, 106, 106, 106, 125, 125, 125, 125, 130, 130, 130, 130, 142, 142, 142, 142, 176, 176, 176, 176, 183, 183, 183, 183, 188, 188, 188, 188, 203, 203, 203, 203, 219, 219, 219, 219, 235, 235, 235, 235, 246, 246, 246, 246, 288, 288, 288, 288, 304, 304, 304, 304], "q = (0, 1/2, 1/2)": [66, 66, 67, 67, 72, 72, 74, 74, 76, 76, 78, 78, 81, 81, 88, 88, 91, 91, 93, 93, 100, 100, 108, 108, 121, 121, 129, 129, 130, 130, 132, 132, 136, 136, 145, 145, 176, 176, 177, 177, 179, 179, 185, 185, 190, 190, 193, 193, 200, 200, 205, 205, 210, 210, 223, 223, 234, 234, 237, 237, 239, 239, 253, 253, 285, 285, 289, 289, 304, 304, 306, 306], "q = (1/2, 1/2, 1/2)": [66, 66, 66, 66, 73, 73, 73, 73, 77, 77, 77, 77, 84, 84, 84, 84, 92, 92, 92, 92, 105, 105, 105, 105, 126, 126, 126, 126, 130, 130, 130, 130, 141, 141, 141, 141, 176, 176, 176, 176, 182, 182, 182, 182, 191, 191, 191, 191, 201, 201, 201, 201, 219, 219, 219, 219, 236, 236, 236, 236, 245, 245, 245, 245, 288, 288, 288, 288, 305, 305, 305, 305]}, "dispersion_cm-1": {"(ζ, 0, 0)": {"ζ = 0": [0, 0, 0, 46, 55, 59, 59, 62, 64, 64, 65, 66, 71, 73, 77, 77, 87, 89, 89, 90, 91, 92, 97, 98, 105, 106, 109, 111, 111, 111, 116, 122, 127, 127, 129, 133, 163, 166, 166, 166, 169, 170, 170, 171, 173, 176, 181, 190, 203, 204, 207, 214, 214, 215, 215, 215, 225, 229, 233, 236, 239, 244, 260, 266, 291, 295, 304, 310, 313, 317, 321, 328], "ζ = 1/4*": [17, 18, 31, 46, 48, 50, 58, 60, 64, 67, 67, 70, 73, 74, 75, 77, 81, 87, 89, 90, 93, 93, 97, 97, 100, 102, 108, 108, 111, 113, 123, 123, 126, 127, 128, 133, 163, 165, 166, 166, 169, 170, 171, 171, 173, 176, 182, 188, 205, 205, 207, 213, 214, 215, 215, 215, 226, 231, 232, 237, 239, 244, 260, 263, 293, 295, 304, 308, 314, 316, 322, 327], "ζ = 1/2": [32, 32, 35, 35, 52, 52, 58, 58, 64, 64, 72, 72, 72, 72, 75, 75, 78, 78, 89, 89, 95, 95, 97, 97, 99, 99, 108, 108, 115, 115, 122, 122, 126, 126, 132, 132, 164, 164, 166, 166, 169, 169, 172, 172, 174, 174, 184, 184, 206, 206, 209, 209, 214, 214, 215, 215, 229, 229, 234, 234, 242, 242, 260, 260, 295, 295, 305, 305, 315, 315, 325, 325]}, "(0, ζ, 0)": {"ζ = 0": [0, 0, 0, 46, 55, 59, 59, 62, 64, 64, 65, 66, 71, 73, 77, 78, 87, 89, 89, 89, 91, 92, 97, 98, 105, 106, 109, 110, 111, 111, 116, 122, 126, 127, 127, 129, 166, 166, 166, 168, 169, 170, 170, 173, 176, 177, 190, 201, 203, 204, 206, 207, 214, 214, 215, 215, 228, 233, 236, 239, 242, 244, 266, 278, 291, 293, 295, 304, 312, 313, 317, 321], "ζ = 1/4*": [45, 48, 56, 58, 62, 67, 70, 70, 73, 75, 75, 78, 82, 82, 84, 86, 87, 88, 89, 95, 97, 101, 101, 102, 114, 118, 119, 119, 120, 120, 122, 122, 124, 125, 127, 132, 169, 171, 174, 176, 179, 181, 182, 183, 185, 186, 191, 197, 201, 202, 203, 203, 211, 220, 223, 225, 227, 229, 231, 239, 240, 249, 252, 269, 288, 289, 291, 298, 307, 309, 310, 313], "ζ = 1/2": [64, 64, 67, 67, 73, 73, 75, 75, 76, 76, 78, 78, 80, 80, 87, 87, 92, 92, 92, 92, 102, 102, 112, 112, 120, 120, 127, 127, 129, 129, 131, 131, 138, 138, 146, 146, 176, 176, 177, 177, 180, 180, 185, 185, 188, 188, 190, 190, 201, 201, 205, 205, 212, 212, 223, 223, 235, 235, 235, 235, 239, 239, 254, 254, 285, 285, 289, 289, 304, 304, 306, 306]}, "(0, 0, ζ)": {"ζ = 0": [0, 0, 0, 46, 55, 59, 59, 62, 64, 64, 65, 66, 71, 73, 77, 77, 87, 89, 89, 89, 91, 92, 97, 98, 105, 106, 109, 110, 111, 112, 116, 122, 126, 127, 127, 146, 163, 166, 166, 166, 169, 170, 170, 171, 173, 176, 177, 190, 201, 204, 207, 214, 214, 215, 215, 215, 228, 232, 235, 236, 242, 244, 264, 266, 293, 295, 298, 304, 312, 313, 321, 326], "ζ = 1/4*": [16, 17, 29, 41, 49, 56, 59, 62, 64, 64, 65, 69, 72, 74, 77, 77, 80, 86, 88, 90, 92, 94, 96, 97, 98, 104, 109, 112, 113, 115, 121, 123, 126, 127, 130, 144, 163, 165, 166, 166, 169, 170, 171, 171, 173, 176, 178, 188, 201, 204, 208, 213, 214, 214, 215, 215, 228, 232, 235, 237, 242, 245, 264, 266, 293, 295, 298, 302, 314, 314, 320, 325], "ζ = 1/2": [30, 30, 34, 34, 56, 56, 58, 58, 64, 64, 64, 64, 69, 69, 77, 77, 81, 81, 92, 92, 93, 93, 95, 95, 102, 102, 111, 111, 114, 114, 123, 123, 126, 126, 138, 138, 164, 164, 166, 166, 170, 170, 172, 172, 172, 172, 183, 183, 202, 202, 210, 210, 214, 214, 215, 215, 230, 230, 237, 237, 244, 244, 265, 265, 294, 294, 300, 300, 315, 315, 322, 322]}}, "density_of_states": {"bin_width_cm-1": 20, "percent_of_modes": [0, 1, 4, 13, 12, 7, 11, 1, 9, 9, 9, 8, 5, 1, 5, 6, 0]}, "mean_frequency_cm-1": 160, "mean_frequency_by_element_cm-1": {"Ba": 91, "Zn": 144, "S": 211}, "debye_temperature_of_the_mean_frequency_K": 306, "widest_gap_cm-1": 17, "branch_groups": [{"branches": 36, "range_cm-1": [0, 146], "kinetic_energy_percent": {"Ba": 63, "Zn": 24, "S": 12}}, {"branches": 28, "range_cm-1": [163, 278], "kinetic_energy_percent": {"S": 89}}, {"branches": 8, "range_cm-1": [285, 328], "kinetic_energy_percent": {"S": 84, "Zn": 15}}], "zero_point_energy_meV_per_atom": 29.7, "vibrational_free_energy_meV_per_atom": {"50 K": 29, "100 K": 25, "200 K": 4, "298 K": -28, "600 K": -168, "1000 K": -414}, "vibrational_entropy_J_per_K_mol_atoms": {"50 K": 4.3, "100 K": 12.9, "200 K": 26.4, "298 K": 35.5, "600 K": 52.4, "1000 K": 65.0}, "isochoric_heat_capacity_J_per_K_mol_atoms": {"50 K": 8.3, "100 K": 16.3, "200 K": 22.0, "298 K": 23.5, "600 K": 24.6, "1000 K": 24.8}, "isochoric_specific_heat_at_298_K_J_per_g_K": 0.323, "mean_on_site_force_constant_N_per_m": {"Ba": 76, "Zn": 98, "S": 91}, "rms_displacement_along_one_axis_at_298_K_Å": {"Ba": 0.098, "Zn": 0.102, "S": 0.098}, "rms_displacement_along_one_axis_at_0_K_Å": {"Ba": 0.039, "Zn": 0.047, "S": 0.054}, "rms_displacement_by_axis_at_298_K_Å": {"Ba": {"a": 0.097, "b": 0.096, "c": 0.101}, "Zn": {"a": 0.097, "b": 0.113, "c": 0.096}, "S": {"a": 0.095, "b": 0.102, "c": 0.097}}}, "structure": {"cell": {"a": 12.024, "b": 4.188, "c": 12.596}, "sites": [["Ba", "4c", 0.0114, 0.25, 0.1741], ["Ba", "4c", 0.1732, 0.25, 0.5184], ["Zn", "4c", 0.2551, 0.25, 0.804], ["S", "4c", 0.1354, 0.25, 0.9474], ["S", "4c", 0.2759, 0.25, 0.2091], ["S", "4c", 0.44, 0.25, 0.8602]], "relaxed_in": "r²SCAN+rVV10", "starting_structure": "a measured one from the Crystallography Open Database"}, "ground_state": {"method": "r²SCAN+rVV10", "program": "dft", "energy_above_hull_meV_per_atom": 0, "magnetic_order": "none"}, "notes_on_the_results": {"notes": ["The zone's boundary is listed only where a wave doubles the cell. The softest mode there has 65% of its kinetic energy on Ba, 20% on S and 15% on Zn, and moves the atoms mostly along b."]}, "run_times": {"this_property": ["r²SCAN+rVV10 single point, 99 runs: from 16 s (24 atoms, 48 k-points) to 57 s (48 atoms, 24 k-points) on 16 vCPUs (AMD EPYC), summing to 63 min.", "r²SCAN+rVV10 single point, 36 runs (96 atoms, 12 k-points): 61 to 89 s each on 16 vCPUs (AMD EPYC), summing to 47 min.", "r²SCAN DFPT permittivity and Born charges with their ground state (24 atoms, 32 k-points, further k-points of its own for the field's response): 51 s on 16 vCPUs (AMD EPYC).", "phonopy, phonon spectrum and thermal properties from given force constants (24 atoms): 4 s on 4 vCPUs (AMD EPYC).", "phonopy, phonon density of states from given force constants (24 atoms): 2 s on 4 vCPUs (AMD EPYC).", "phonopy, phonon dispersion from given force constants (24 atoms): 2 s on 4 vCPUs (AMD EPYC).", "Together these used 29 vCPU-hours."]}}